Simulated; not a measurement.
{"formula": "VFeCo", "space_group": "I4mm", "property": "plasma frequency and Fermi velocity", "method": {"name": "r²SCAN", "program": "The DFT code and BoltzTraP2 26.3.1", "known_error": "In our tests on 28 metals, its plasma frequencies missed the measured ones by 13% in the median and were mostly too high, most of all in the magnets Fe and FeSn, at 1.7 and 2.6 times the measured."}, "notes": ["BoltzTraP2 interpolated the bands from 525 irreducible k-points. The sums over the Fermi surface are at 300 K, without spin–orbit coupling. The plasma frequency is Drude's, unscreened. All electrons are taken to have one mean free path λ, which isn't calculated. Correlations that make electrons heavier are left out.", "These are the figures of the magnetic order that is given, and can change much with that order.", "The remaining notes are on the crystal's structure and ground state.", "r²SCAN puts the magnetic metals Cr, Fe and Co too low in energy beside many of their compounds, so one that has been made can seem unstable, most of all where that element is among its competing phases.", "r²SCAN can give a metal moments that are too large, or that the real one lacks, and can choose the wrong order."], "structure": {"cell": {"a": 2.926, "c": 8.419}, "sites": [["V", "2a", 0, 0, 0], ["Fe", "2a", 0, 0, 0.3328], ["Co", "2a", 0, 0, 0.6697]], "relaxed_in": "r²SCAN", "starting_structure": "a calculated one from the Alexandria database"}, "values": {"plasma_frequency_eV": 4.69, "rms_fermi_velocity_1e5_m_per_s": 3.62, "resistivity_times_mean_free_path_1e-16_ohm_m2": 8.66, "lowest_plasma_frequency_eV": 3.95, "highest_plasma_frequency_eV": 5.02, "resistivity_times_mean_free_path_along_best_axis_1e-16_ohm_m2": 7.81, "resistivity_times_mean_free_path_along_worst_axis_1e-16_ohm_m2": 11.1, "spin_polarisation_of_current_percent": -9}, "ground_state": {"method": "r²SCAN", "program": "dft", "energy_above_hull_meV_per_atom": 83, "magnetic_order": "ferrimagnetic"}, "notes_on_the_results": {"notes": ["The plasma frequency is 5.02 eV in the ab plane and 3.95 along c, with a root mean square of 4.69.", "The resistivity times λ is 7.81 × 10⁻¹⁶ Ω m² in the ab plane and 11.1 along c, with a harmonic mean of 8.66.", "The mean plasma frequency is 3.15 eV for the majority spin and 3.47 eV for the minority spin, which add in squares. In these sums the two spins have 0.20 and 0.57 states per eV and atom, with root-mean-square velocities of 4.73 and 3.12 × 10⁵ m/s. With one relaxation time, the current's spin polarisation is 9%, in favour of the minority spin."]}, "run_times": {"this_property": ["r²SCAN single point with band energies, 2 runs (3 atoms, 6,400 k-points, spin-polarised): 61 s (bands at 187 k-points) and 90 s (bands at 320 k-points) on 4 vCPUs (Intel Xeon).", "r²SCAN single point with band energies (3 atoms, 6,400 k-points, bands at 525 k-points, spin-polarised): 26 s on 16 vCPUs (Intel Xeon).", "BoltzTraP2, band interpolation and Boltzmann transport, 2 runs (3 atoms, 8 bands): 10 s (187 irreducible k-points) and 10 s (525 irreducible k-points) on 4 vCPUs (Intel Xeon).", "Together these used 18 vCPU-minutes."]}}